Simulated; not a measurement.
{"formula": "CuMo3S4", "space_group": "P-1", "property": "Bader charges", "method": {"name": "r²SCAN, with Bader's analysis of the density", "program": "our DFT code", "known_error": "In our tests on over 100 crystals, our DFT code's and VASP's mean charges of an element differed by 0.01 e in the median, and by about 0.3 e at most, in perchlorates, where our DFT code's match a calculation with all the electrons."}, "notes": ["Sites are numbered by element in the order of the structure's list, and are given only where an element's atoms differ by 0.05 e or more.", "A Bader charge is not an oxidation state: in a salt it's usually smaller, and in an alloy it also counts how the atoms share the space.", "Our own script averages the atoms' charges, and gives any maximum of the density on a bond between two like atoms of a non-metal or metalloid to those atoms.", "Electrons between the atoms, as in an electride, count as an atom's unless the density has a maximum there."], "values": {"mean_charges_e": {"Cu": 0.59, "Mo": 1.0, "S": -0.9}, "charges_of_unlike_sites_e": {"S1": -0.87, "S2": -0.9, "S3": -0.91, "S4": -0.93}, "mean_basin_volumes_Å3": {"Cu": 13.0, "Mo": 13.1, "S": 21.1}}, "structure": {"cell": {"a": 6.455, "b": 6.578, "c": 6.556, "alpha": 97.43, "beta": 96.84, "gamma": 92.54}, "sites": [["Cu", "2i", 0.1586, 0.4062, 0.4399], ["Mo", "2i", 0.2253, 0.0444, 0.9069], ["Mo", "2i", 0.4071, 0.7232, 0.035], ["Mo", "2i", 0.4569, 0.0995, 0.2794], ["S", "2i", 0.1395, 0.885, 0.2141], ["S", "2i", 0.2034, 0.698, 0.6906], ["S", "2i", 0.2716, 0.3779, 0.1192], ["S", "2i", 0.3703, 0.2155, 0.6397]], "relaxed_in": "r²SCAN", "starting_structure": "a calculated one from the Materials Cloud three-dimensional crystals database, as copied in the data set Massive Atomic Diversity"}, "ground_state": {"method": "r²SCAN", "program": "our DFT code", "energy_above_hull_meV_per_atom": 24, "magnetic_order": "none"}, "run_times": {"this_property": ["Our DFT code, r²SCAN single point with Bader charges (16 atoms, 360 k-points): 31 s on 16 vCPUs (AMD EPYC)."]}}